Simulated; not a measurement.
{"material": "amorphous Sb₄₅Ge₁₈S₃₁Se₆", "nominal_atomic_percent": {"Ge": 18.0, "S": 31.0, "Sb": 45.0, "Se": 6.0}, "how_its_cells_were_made": "A learned potential (a NEP) cooled 6 melts of about 100 atoms (starting temperature 1200 K) at 0.7 K/ps, under 0.3 GPa, and another, PET-MAD, annealed them. VASP, in r²SCAN+rVV10 without spin, then relaxed each glass's atoms and volume at 0 K. The melts were cooled under a load, which was chosen to bring six trial glasses near their measured densities. So fast a quench leaves more disorder than a real glass has, and the composition may really crystallise or unmix.", "cell": "Number 6 of 6. One cell's values scatter about the glass's.", "atoms_in_the_cell": {"Ge": 18, "S": 32, "Sb": 46, "Se": 6}, "structure": {"method": "A learned potential's quench, last relaxed in r²SCAN+rVV10 by our DFT code.", "cubic_cell_side_angstrom": 14.219, "positions_angstrom": {"Ge": [[7.05, 10.61, 6.35], [5.13, 3.61, 5.22], [9.58, 5.56, 7.88], [2.12, 8.07, 8.72], [11.43, 9.82, 4.52], [1.3, 10.79, 12.04], [0.6, 6.16, 5.99], [4.83, 11.82, 6.36], [13.15, 0.96, 8.81], [7.61, 2.99, 7.88], [1.75, 0.81, 9.28], [6.4, 6.88, 6.9], [9.41, 12.48, 10.63], [12.72, 13.19, 11.58], [2.52, 8.48, 0.27], [2.2, 11.7, 8.63], [13.86, 0.46, 1.58], [3.75, 4.58, 7.15]], "S": [[11.35, 2.22, 3.95], [3.45, 1.4, 7.81], [1.46, 4.46, 7.19], [1.25, 12.76, 6.95], [13.89, 0.73, 12.25], [13.22, 6.27, 0.71], [1.68, 9.26, 2.14], [12.78, 8.25, 3.77], [8.62, 0.07, 2.81], [8.59, 12.18, 5.61], [13.24, 11.3, 12.61], [5.9, 1.47, 5.28], [0.46, 14.01, 3.56], [3.99, 11.04, 4.34], [12.38, 11.37, 5.81], [0.95, 8.55, 12.9], [12.89, 12.95, 9.38], [2.74, 13.09, 10.26], [12.62, 0.45, 6.64], [10.12, 3.26, 7.59], [7.01, 4.67, 6.07], [10.43, 10.86, 2.81], [3.0, 6.24, 0.36], [0.87, 8.27, 6.7], [7.47, 10.74, 8.66], [3.84, 10.4, 7.87], [12.63, 5.89, 6.48], [10.93, 6.37, 9.58], [10.62, 13.82, 12.06], [4.94, 7.53, 2.94], [12.77, 3.96, 12.09], [4.1, 6.75, 6.56]], "Sb": [[2.8, 1.93, 14.04], [1.8, 5.84, 12.35], [9.56, 7.57, 1.43], [12.52, 7.72, 8.15], [4.4, 3.98, 9.82], [11.93, 4.34, 2.59], [4.17, 6.69, 10.9], [2.89, 8.2, 4.12], [7.19, 12.45, 12.13], [0.16, 3.09, 1.56], [8.17, 3.03, 11.43], [10.86, 13.32, 3.47], [5.6, 10.26, 11.14], [9.15, 6.23, 3.97], [12.1, 6.25, 12.66], [12.34, 8.52, 1.34], [1.17, 2.12, 4.09], [8.85, 14.14, 8.62], [5.6, 6.41, 13.47], [4.62, 10.05, 13.84], [10.29, 11.37, 7.18], [3.17, 13.99, 5.99], [4.49, 1.42, 2.14], [1.19, 13.75, 13.87], [6.82, 9.65, 1.48], [13.76, 4.14, 9.76], [6.6, 1.07, 10.09], [4.8, 0.01, 12.86], [5.55, 3.6, 12.79], [10.58, 1.89, 9.72], [9.84, 9.35, 13.01], [8.69, 8.62, 9.18], [8.4, 1.66, 4.69], [8.63, 11.54, 0.18], [10.07, 3.13, 0.77], [3.89, 12.5, 0.9], [6.94, 8.14, 4.47], [5.15, 4.2, 2.54], [5.83, 12.0, 2.97], [12.95, 2.66, 5.73], [1.95, 3.06, 11.0], [7.49, 8.18, 11.79], [10.82, 10.19, 10.42], [8.05, 3.84, 2.77], [9.46, 5.56, 13.62], [6.68, 1.47, 0.23]], "Se": [[0.72, 10.07, 9.58], [11.72, 13.76, 1.09], [1.41, 5.9, 3.79], [9.95, 8.79, 6.13], [7.68, 4.93, 9.52], [0.11, 6.8, 9.94]]}}, "density": {"method": "The volume that VASP's r²SCAN+rVV10 gave after the learned potential's quench.", "known_error": "It was about 4% under the measured density in 32 chalcogenide glasses and films.", "g_per_cm3": 4.86}, "thermal_conductivity": {"method": "Calculated by the harmonic theory of Allen and Feldman, in r²SCAN+rVV10 without spin, by our plane-wave PAW DFT code. That relaxed the cell's atoms again at its volume, to 0.003 eV/Å, and found its force constants by perturbation theory, at 300 eV and Γ. They were interpolated to 4×4×4 wavevectors. The long-ranged forces of the Born charges are left out in this cell, where the filled and empty levels at that k-point, which may be a defect's, lie within 0.5 eV, and the levels there are smeared by 0.05 eV. A mode's diffusivity sums its couplings to the others by the heat flux, and we gave that sum's delta function a Gaussian's standard deviation of 0.43 meV, which is four spacings of the lower half of the modes. The modes have Bose–Einstein statistics, and the structure is frozen at every temperature. Anharmonicity, the long free paths of sound waves, any electrons' heat and a film's interfaces are left out.", "known_error": "It usually reads low, and it failed its check on changes. For about 35 chalcogenide glasses and films at room temperature, it gave a median of about 0.75 of the measured value, and 0.6 to 1.15 for eight in ten. Most bulk selenides read about 0.7, as did Ge₂Sb₂Te₅, the best-measured film, while one laboratory's films and two Te-rich glasses mostly read high. It followed the changes among bulk Ge–Ga–Se glasses, but among like tellurides it did worse than assuming none. Other temperatures are unchecked, and many such glasses soften or crystallise below 600 K.", "at_300_k_w_per_m_k": 0.173, "along_x_y_and_z_at_300_k_w_per_m_k": [0.175, 0.169, 0.175], "by_temperature_w_per_m_k": {"100 K": 0.154, "150 K": 0.165, "200 K": 0.169, "250 K": 0.172, "300 K": 0.173, "400 K": 0.174, "500 K": 0.175, "600 K": 0.175}}, "run_times": ["r²SCAN+rVV10 relaxation, perturbation theory and Allen–Feldman sums in our DFT code (102 atoms): 858 s on 16 vCPUs (AMD EPYC)."]}